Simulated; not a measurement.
{"formula": "Ir3PtAl4", "space_group": "P4/mmm", "property": "relaxed structure and formation energy", "method": {"name": "r²SCAN", "program": "our DFT code", "known_error": "On alloys and other crystals with few anions or none in our tests, it missed measured formation enthalpies by 0.05 eV per atom and volumes by 1.5% on average. Its competing phases and elements may have used any of our builds. Put on one zero, their energies agreed within 0.13 meV per atom in nine of ten, but about one magnetic run in fifty ended in another state."}, "notes": ["A learned potential took the relaxation's first steps, and DFT finished it. No distortion of lower symmetry was looked for, except any that an order of spins or orbitals brings, so the crystal may be unstable against one.", "The values with spin–orbit coupling rest on a further run, with no atom moved. All the others leave it out. In our tests on six compounds, our DFT code and VASP differed by 0.01 eV per atom on average in the coupling's effect on the formation energy.", "The hull is built from a list of measured and predicted phases of these elements, in the same method. Most of those were relaxed by a learned potential and then loosely by DFT, which in a few left the potential's cell as it was.", "In our tests the cohesive energies of 22 transition metals missed by 0.4 eV per atom on average, and a compound carries its elements' errors in proportion.", "The states at the Fermi level are averaged over about 0.1 eV.", "A label such as Ir1 counts that element's sites, in the structure's order.", "The formation energy is relative to fcc Ir, fcc Pt and fcc Al.", "Our list of phases has no other structure of this formula, so none was compared."], "structure": {"cell": {"a": 2.92, "c": 12.866}, "sites": [["Ir", "1a", 0, 0, 0], ["Ir", "2g", 0, 0, 0.2432], ["Pt", "1b", 0, 0, 0.5], ["Al", "2h", 0.5, 0.5, 0.1214], ["Al", "2h", 0.5, 0.5, 0.3659]], "relaxed_in": "r²SCAN", "before_relaxation": {"source": "a calculated one from the Alexandria database", "space_group": "P4/mmm", "cell": {"a": 2.93, "c": 13.078}, "sites": [["Ir", "1a", 0, 0, 0], ["Ir", "2g", 0, 0, 0.2438], ["Pt", "1b", 0, 0, 0.5], ["Al", "2h", 0.5, 0.5, 0.1217], ["Al", "2h", 0.5, 0.5, 0.366]]}}, "values": {"formation_energy_eV_per_atom": -1.018, "energy_above_hull_meV_per_atom": 37, "cohesive_energy_eV_per_atom": 6.2, "band_gap_eV": 0.0, "states_at_fermi_level_per_eV_per_atom": 0.17, "unenhanced_sommerfeld_coefficient_mJ_per_K2_per_mol_of_atoms": 0.41, "density_g_per_cm3": 13.31, "volume_Å3_per_atom": 13.71, "magnetic_order": "none", "formation_energy_with_spin_orbit_eV_per_atom": -0.987, "band_gap_with_spin_orbit_eV": 0.0, "states_at_fermi_level_with_spin_orbit_per_eV_per_atom": 0.18, "dimensions_of_bonding": 3, "is_polar": false, "nearest_neighbours_Å": {"Ir–Al": 2.59, "Pt–Al": 2.69}, "neighbours": {"Ir1": "8 Al at 2.59 Å and 4 Ir at 2.92 Å", "Ir2": "8 Al (4 at 2.59 and 4 at 2.60 Å) and 4 Ir at 2.92 Å", "Pt": "8 Al at 2.69 Å and 4 Pt at 2.92 Å", "Al1": "8 Ir at 2.59 Å and 4 Al at 2.92 Å", "Al2": "4 Ir at 2.60 Å, 4 Pt at 2.69 Å and 4 Al at 2.92 Å"}, "shortest_distances_of_other_pairs_Å": {"Ir–Pt": 3.3}, "lowest_mixture_of_other_formulas": [{"formula": "IrAl", "space_group": "Pm-3m", "share_of_atoms": 0.75, "formation_energy_eV_per_atom": -1.037, "structure_is_from": "the Materials Project"}, {"formula": "PtAl", "space_group": "P2_13", "share_of_atoms": 0.25, "formation_energy_eV_per_atom": -1.11, "structure_is_from": "the Materials Project"}], "energy_above_that_mixture_meV_per_atom": 37}, "notes_on_the_results": {"notes": ["No lower state came from starting with parallel or opposed spins."]}, "run_times": {"relaxation_and_ground_state": ["The learned potential PET-MAD, first guess at the structure, which DFT may not use (8 atoms): 21 s on 4 vCPUs (AMD EPYC).", "Our DFT code, r²SCAN single point, 9 runs: from 8 s (8 atoms, 288 k-points, light settings) to 51 s (16 atoms, 144 k-points, spin-polarised, light settings) on 4 vCPUs (Intel Xeon), summing to 3.4 min.", "Our DFT code, r²SCAN single point (16 atoms, 144 k-points, spin-polarised, light settings): 9 s on 16 vCPUs (Intel Xeon).", "Our DFT code, r²SCAN relaxation (8 atoms, 324 k-points, 5 steps): 29 s on 4 vCPUs (Intel Xeon).", "Our DFT code, r²SCAN relaxation (8 atoms, 864 k-points, 5 steps): 7 s on 16 vCPUs (Intel Xeon).", "Our DFT code, r²SCAN single point with band energies (8 atoms, 392 k-points, bands at 207 k-points): 25 s on 4 vCPUs (Intel Xeon).", "Our DFT code, r²SCAN single point with density of states (8 atoms, 200 k-points, 1,600-point k-mesh for the density of states): 22 s on 4 vCPUs (Intel Xeon).", "Our DFT code, r²SCAN+SOC single point with density of states (8 atoms, 200 k-points, 1,600-point k-mesh for the density of states): 28 s on 16 vCPUs (Intel Xeon).", "Together these used 32 vCPU-minutes."]}}